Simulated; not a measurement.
{"formula": "K5In3F14", "space_group": "P4/mnc", "property": "relaxed structure and formation energy", "method": {"name": "r²SCAN", "program": "dft", "known_error": "On oxides and halides in our tests, it missed measured formation enthalpies by 0.07 eV per atom and volumes by 1% on average. Its competing phases and elements may have used any of our builds. Put on one zero, their energies agreed within 0.13 meV per atom in nine of ten, but about one magnetic run in fifty ended in another state."}, "notes": ["A learned potential took the relaxation's first steps, and DFT finished it. No distortion of lower symmetry was looked for, except any that an order of spins or orbitals brings, so the crystal may be unstable against one.", "The hull is built from a list of measured and predicted phases of these elements, in the same method. Most of those were relaxed by a learned potential and then loosely by DFT, which in a few left the potential's cell as it was.", "A label such as K1 counts that element's sites, in the structure's order.", "The formation energy is relative to bcc K, tetragonal In and F₂ molecules.", "Our list of phases has no other structure of this formula, so none was compared.", "The gap of a halide in r²SCAN is typically 25 to 35% too narrow, by our tests."], "values": {"formation_energy_eV_per_atom": -2.968, "energy_above_hull_meV_per_atom": 3, "cohesive_energy_eV_per_atom": 4.05, "band_gap_eV": 5.7, "gap_is_direct": true, "least_direct_gap_eV": 5.7, "density_g_per_cm3": 3.61, "volume_Å3_per_atom": 16.85, "magnetic_order": "none", "dimensions_of_bonding": 3, "is_polar": false, "nearest_neighbours_Å": {"In–F": 2.06, "K–F": 2.57}, "neighbours": {"K1": "8 F at 2.91 Å [distorted KF₈ cube]", "K2": "8 F (4 at 2.57 to 2.60 and 4 at 2.96 to 3.14 Å) [2 more F at 3.71 Å]", "In1 and In2": "6 F at 2.06 to 2.13 Å [InF₆ octahedron, angles 86 to 94°]", "F1": "1 In at 2.06 Å and 4 K at 2.96 Å", "F2": "2 In at 2.09 and 2.13 Å (139° apart) and 2 K at 3.14 Å", "F3": "1 In at 2.06 Å and 3 K (1 at 2.57, 1 at 2.60 and 1 at 2.91 Å)"}, "shortest_distances_of_other_pairs_Å": {"K–In": 3.81, "In–In": 3.94, "K–K": 3.98}, "lowest_mixture_of_other_formulas": [{"formula": "K2InF5", "space_group": "Pnma", "share_of_atoms": 0.727, "formation_energy_eV_per_atom": -2.983, "structure_is_by_analogy": true}, {"formula": "KInF4", "space_group": "P3_121", "share_of_atoms": 0.273, "formation_energy_eV_per_atom": -2.94, "structure_is_by_analogy": true}], "energy_above_that_mixture_meV_per_atom": 3}, "measured": ["Measured at 113 K: a = 7.910 Å and c = 11.883 Å (Jayasundera et al., Journal of Solid State Chemistry, 2009; COD 1563730). The relaxed volume is 0.3% smaller. In the measured cell, the relaxed fractional coordinates put every atom within 0.07 Å of its measured place.", "Measured: volume 16.90 Å³/atom (113 K, diffraction)."], "structure": {"cell": {"a": 7.885, "c": 11.924}, "sites": [["K", "2a", 0, 0, 0], ["K", "8g", 0.2133, 0.7133, 0.25], ["In", "2b", 0, 0, 0.5], ["In", "4c", 0, 0.5, 0], ["F", "4e", 0, 0, 0.3273], ["F", "8h", 0.2526, 0.5945, 0], ["F", "16i", 0.0489, 0.3185, 0.1198]], "relaxed_in": "r²SCAN", "before_relaxation": {"source": "a measured one from the Crystallography Open Database", "space_group": "P4/mnc", "cell": {"a": 7.91, "c": 11.883}, "sites": [["K", "2a", 0, 0, 0], ["K", "8g", 0.2121, 0.7121, 0.25], ["In", "2b", 0, 0, 0.5], ["In", "4c", 0, 0.5, 0], ["F", "4e", 0, 0, 0.3271], ["F", "8h", 0.2515, 0.5869, 0], ["F", "16i", 0.0484, 0.322, 0.1192]]}}, "notes_on_the_results": {"notes": ["Through its 6 F, In1 shares corners with 4 In (In–F–In 139°). Through its 6 F, In2 shares corners with 2 In (In–F–In 139°). That count leaves out K.", "The relaxed crystal is itself among the listed phases, one from the Materials Project, and the Materials Project or the COD lists a sample in its space group.", "No moments survive from a start with parallel spins.", "The band gap is direct, at Γ."]}, "run_times": {"relaxation_and_ground_state": ["The learned potential PET-MAD, first guess at the structure, which DFT may not use (44 atoms): 18 s on 4 vCPUs (AMD EPYC).", "r²SCAN single point, 2 runs (44 atoms): 17 s (18 k-points, spin-polarised) and 19 s (64 k-points) on 16 vCPUs (AMD EPYC).", "r²SCAN relaxation (44 atoms, 18 k-points, 4 steps): 14 s on 16 vCPUs (AMD EPYC).", "r²SCAN single point with band energies (44 atoms, 18 k-points, bands at 22 k-points): 20 s on 16 vCPUs (AMD EPYC).", "r²SCAN single point with band energies (44 atoms, 18 k-points, bands at 3 k-points): 20 s on 4 vCPUs (AMD EPYC).", "Together these used 21 vCPU-minutes."]}}